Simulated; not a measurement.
{"series": "Short-range repulsion between Pd and another atom", "what_changes": "the other atom's element", "about": "These values are gathered from the members' own records, and the series may have further members that aren't given here. A pair of members is compared in the methods that have both. The methods disagree on it if two put it in opposite orders, each by more than any stated margin, and it's otherwise too close to tell if one is within that margin. Signs are counted likewise. A percentage is null where the mean size is within the margin. Agreement between methods doesn't show that they're right.", "quantities": [{"quantity": "the closest approach at 10 eV, in Å", "methods_and_checks": [{"for": ["H", "He", "Li", "Be", "B", "C", "N", "O", "Ne", "Na", "Mg", "Al", "Si", "P", "S", "Cl", "Ar", "K", "Ca", "Sc", "Ti", "V", "Cr", "Mn", "Fe", "Co", "Ni", "Cu", "Zn", "Ga", "Ge", "As", "Se", "Br", "Kr", "Rb", "Sr", "Y", "Zr", "Nb", "Mo", "Ru", "Rh", "Pd", "Ag", "Cd", "In", "Sn", "Sb", "Te", "I", "Xe", "Cs", "Ba", "La", "Lu", "Hf", "Ta", "W", "Re", "Os", "Ir", "Pt", "Au", "Hg", "Tl", "Pb", "Bi"], "about": "All-electron calculations in PySCF, spin-unrestricted, with scalar relativity (spin-free X2C), Gaussian nuclei, density fitting and no spin–orbit coupling. The basis is Dyall's uncontracted all-electron triple-zeta one, to which we added even-tempered diffuse functions, and d and f functions in its gaps. It has no counterpoise correction. Of the functionals, r²SCAN is the main one, and only ωB97M-V has a term for dispersion. At each distance r²SCAN searched the spins and the numbers of filled σ, π, δ and φ orbitals, in the like double-zeta basis, with real orbitals and the symmetry C2v. It moved one electron at a time, tried the neighbouring distances' configurations and orbitals, and tried opposite spins on the two atoms. The other methods ranked up to twelve of its configurations within 2 eV of its lowest, in that basis. Its own lowest few and each of theirs were then run in the triple-zeta basis, where each method gives its lowest. They all start from r²SCAN's orbitals, so they can miss a state that it puts higher or lacks, as where Hartree–Fock would part the two spins further, or slide into another of the same symmetry. No solution's stability was tested, so one may be a saddle point, and too high. For each free atom, up to eight within 2 eV were run in every method. A d-block atom was also run from every high-spin filling of its s and d orbitals, and of their hybrids. Under about 100 eV, Hartree–Fock then made a like search of its own for the pair, and gives the lower of its two results. MP2 and CCSD(T) weren't run on that search's states. The turning point of a head-on collision with that energy in the centre-of-mass frame, by interpolating each method's energies. MP2 and CCSD(T) freeze the inner shells of heavy pairs. Hartree–Fock has no correlation, so it's also tallied apart. Pairs of noble gases missed our check against 26 curves of 14 pairs, which were fitted to the scattering of fast beams between 1954 and 1974, and mostly come from one review (Leonas, Sov. Phys. Usp. 15, 266 (1973)). At the middles of those curves, from 0.4 to 78 eV, r²SCAN's closest approach is off by a mean 5.4% (the mark was 5%, the signed mean is +3.7% and the worst 13%), CCSD(T)'s by 5.4% and the ZBL formula's by 9.7%. In its changes between pairs, of a mean 0.61 Å, r²SCAN is off by 21% (the mark was a third), with the right sign in 219 of the 222 over 0.1 Å. Other pairs are unchecked."}, {"for": ["Tc"], "about": "All-electron calculations in PySCF, spin-unrestricted, with scalar relativity (spin-free X2C), Gaussian nuclei, density fitting and no spin–orbit coupling. The basis is Dyall's uncontracted all-electron triple-zeta one, to which we added even-tempered diffuse functions, and d and f functions in its gaps. It has no counterpoise correction. Of the functionals, r²SCAN is the main one, and only ωB97M-V has a term for dispersion. At each distance r²SCAN searched the spins and the numbers of filled σ, π, δ and φ orbitals, in the like double-zeta basis, with real orbitals and the symmetry C2v. It moved one electron at a time, tried the neighbouring distances' configurations and orbitals, and tried opposite spins on the two atoms. The other methods ranked up to twelve of its configurations within 2 eV of its lowest, in that basis. Its own lowest few and each of theirs were then run in the triple-zeta basis, where each method gives its lowest. They all start from r²SCAN's orbitals, so they can miss a state that it puts higher or lacks, as where Hartree–Fock would part the two spins further, or slide into another of the same symmetry. No solution's stability was tested, so one may be a saddle point, and too high. For each free atom, up to eight within 2 eV were run in every method. A d-block atom was also run from every high-spin filling of its s and d orbitals, and of their hybrids. Under about 100 eV, Hartree–Fock then made a like search of its own for the pair, and gives the lower of its two results. MP2 and CCSD(T) weren't run on that search's states. Since r²SCAN doesn't keep Tc's d⁵s², every method, with MP2 and CCSD(T), was also run under about 15 eV from the free atoms' Hartree–Fock orbitals, with Tc in that state and any spins opposed, and gives its lowest result. The turning point of a head-on collision with that energy in the centre-of-mass frame, by interpolating each method's energies. MP2 and CCSD(T) freeze the inner shells of heavy pairs. Hartree–Fock has no correlation, so it's also tallied apart. Pairs of noble gases missed our check against 26 curves of 14 pairs, which were fitted to the scattering of fast beams between 1954 and 1974, and mostly come from one review (Leonas, Sov. Phys. Usp. 15, 266 (1973)). At the middles of those curves, from 0.4 to 78 eV, r²SCAN's closest approach is off by a mean 5.4% (the mark was 5%, the signed mean is +3.7% and the worst 13%), CCSD(T)'s by 5.4% and the ZBL formula's by 9.7%. In its changes between pairs, of a mean 0.61 Å, r²SCAN is off by 21% (the mark was a third), with the right sign in 219 of the 222 over 0.1 Å. Other pairs are unchecked."}], "members": [{"member": "H", "r²SCAN": 0.868, "LDA": 0.864, "PBE0": 0.872, "ωB97M-V": 0.876, "Hartree–Fock": 0.885, "MP2": 0.872, "CCSD(T)": 0.87}, {"member": "He", "r²SCAN": 1.064, "LDA": 1.046, "PBE0": 1.068, "ωB97M-V": 1.075, "Hartree–Fock": 1.092, "MP2": 1.064, "CCSD(T)": 1.067}, {"member": "Li", "r²SCAN": 1.158, "LDA": 1.138, "PBE0": 1.165, "ωB97M-V": 1.171, "Hartree–Fock": 1.197, "MP2": 1.16, "CCSD(T)": 1.162}, {"member": "Be", "r²SCAN": 1.171, "LDA": 1.157, "PBE0": 1.179, "ωB97M-V": 1.186, "Hartree–Fock": 1.205, "MP2": 1.177, "CCSD(T)": 1.181}, {"member": "B", "r²SCAN": 1.145, "LDA": 1.132, "PBE0": 1.151, "ωB97M-V": 1.156, "Hartree–Fock": 1.173, "MP2": 1.148, "CCSD(T)": 1.153}, {"member": "C", "r²SCAN": 1.151, "LDA": 1.131, "PBE0": 1.155, "ωB97M-V": 1.16, "Hartree–Fock": 1.194, "MP2": 1.145, "CCSD(T)": 1.152}, {"member": "N", "r²SCAN": 1.201, "LDA": 1.182, "PBE0": 1.208, "ωB97M-V": 1.215, "Hartree–Fock": 1.258, "MP2": 1.205, "CCSD(T)": 1.214}, {"member": "O", "r²SCAN": 1.229, "LDA": 1.207, "PBE0": 1.237, "ωB97M-V": 1.245, "Hartree–Fock": 1.288, "MP2": 1.231, "CCSD(T)": 1.238}, {"member": "Ne", "r²SCAN": 1.419, "LDA": 1.4, "PBE0": 1.426, "ωB97M-V": 1.433, "Hartree–Fock": 1.448, "MP2": 1.423, "CCSD(T)": 1.424}, {"member": "Na", "r²SCAN": 1.454, "LDA": 1.436, "PBE0": 1.464, "ωB97M-V": 1.473, "Hartree–Fock": 1.495, "MP2": 1.466, "CCSD(T)": 1.462}, {"member": "Mg", "r²SCAN": 1.456, "LDA": 1.442, "PBE0": 1.466, "ωB97M-V": 1.476, "Hartree–Fock": 1.495, "MP2": 1.463, "CCSD(T)": 1.465}, {"member": "Al", "r²SCAN": 1.427, "LDA": 1.413, "PBE0": 1.437, "ωB97M-V": 1.443, "Hartree–Fock": 1.465, "MP2": 1.43, "CCSD(T)": 1.435}, {"member": "Si", "r²SCAN": 1.417, "LDA": 1.397, "PBE0": 1.425, "ωB97M-V": 1.43, "Hartree–Fock": 1.458, "MP2": 1.412, "CCSD(T)": 1.419}, {"member": "P", "r²SCAN": 1.428, "LDA": 1.409, "PBE0": 1.436, "ωB97M-V": 1.443, "Hartree–Fock": 1.474, "MP2": 1.43, "CCSD(T)": 1.438}, {"member": "S", "r²SCAN": 1.429, "LDA": 1.409, "PBE0": 1.437, "ωB97M-V": 1.447, "Hartree–Fock": 1.485, "MP2": 1.43, "CCSD(T)": 1.439}, {"member": "Cl", "r²SCAN": 1.465, "LDA": 1.443, "PBE0": 1.473, "ωB97M-V": 1.483, "Hartree–Fock": 1.52, "MP2": 1.466, "CCSD(T)": 1.475}, {"member": "Ar", "r²SCAN": 1.543, "LDA": 1.517, "PBE0": 1.55, "ωB97M-V": 1.563, "Hartree–Fock": 1.6, "MP2": 1.543, "CCSD(T)": 1.554}, {"member": "K", "r²SCAN": 1.517, "LDA": 1.494, "PBE0": 1.527, "ωB97M-V": 1.54, "Hartree–Fock": 1.587, "MP2": 1.523, "CCSD(T)": 1.535}, {"member": "Ca", "r²SCAN": 1.474, "LDA": 1.453, "PBE0": 1.489, "ωB97M-V": 1.507, "Hartree–Fock": 1.555, "MP2": 1.481, "CCSD(T)": 1.499}, {"member": "Sc", "r²SCAN": 1.444, "LDA": 1.42, "PBE0": 1.456, "ωB97M-V": 1.472, "Hartree–Fock": 1.526, "MP2": 1.437, "CCSD(T)": 1.459}, {"member": "Ti", "r²SCAN": 1.443, "LDA": 1.414, "PBE0": 1.453, "ωB97M-V": 1.469, "Hartree–Fock": 1.537, "MP2": 1.43, "CCSD(T)": 1.453}, {"member": "V", "r²SCAN": 1.45, "LDA": 1.419, "PBE0": 1.461, "ωB97M-V": 1.472, "Hartree–Fock": 1.556, "MP2": 1.428, "CCSD(T)": 1.453}, {"member": "Cr", "r²SCAN": 1.492, "LDA": 1.46, "PBE0": 1.507, "ωB97M-V": 1.517, "Hartree–Fock": 1.585, "MP2": 1.482, "CCSD(T)": 1.501}, {"member": "Mn", "r²SCAN": 1.495, "LDA": 1.467, "PBE0": 1.52, "ωB97M-V": 1.538, "Hartree–Fock": 1.605, "MP2": 1.526, "CCSD(T)": 1.525}, {"member": "Fe", "r²SCAN": 1.481, "LDA": 1.452, "PBE0": 1.503, "ωB97M-V": 1.519, "Hartree–Fock": 1.585, "MP2": 1.499, "CCSD(T)": 1.506}, {"member": "Co", "r²SCAN": 1.484, "LDA": 1.45, "PBE0": 1.501, "ωB97M-V": 1.519, "Hartree–Fock": 1.595, "MP2": 1.499, "CCSD(T)": 1.5}, {"member": "Ni", "r²SCAN": 1.492, "LDA": 1.466, "PBE0": 1.507, "ωB97M-V": 1.521, "Hartree–Fock": 1.589, "MP2": 1.502, "CCSD(T)": 1.504}, {"member": "Cu", "r²SCAN": 1.514, "LDA": 1.5, "PBE0": 1.531, "ωB97M-V": 1.541, "Hartree–Fock": 1.575, "MP2": 1.545, "CCSD(T)": 1.533}, {"member": "Zn", "r²SCAN": 1.547, "LDA": 1.533, "PBE0": 1.56, "ωB97M-V": 1.568, "Hartree–Fock": 1.592, "MP2": 1.547, "CCSD(T)": 1.555}, {"member": "Ga", "r²SCAN": 1.525, "LDA": 1.51, "PBE0": 1.536, "ωB97M-V": 1.546, "Hartree–Fock": 1.572, "MP2": 1.524, "CCSD(T)": 1.532}, {"member": "Ge", "r²SCAN": 1.522, "LDA": 1.502, "PBE0": 1.532, "ωB97M-V": 1.541, "Hartree–Fock": 1.574, "MP2": 1.514, "CCSD(T)": 1.524}, {"member": "As", "r²SCAN": 1.542, "LDA": 1.52, "PBE0": 1.552, "ωB97M-V": 1.56, "Hartree–Fock": 1.591, "MP2": 1.54, "CCSD(T)": 1.549}, {"member": "Se", "r²SCAN": 1.541, "LDA": 1.522, "PBE0": 1.55, "ωB97M-V": 1.561, "Hartree–Fock": 1.595, "MP2": 1.539, "CCSD(T)": 1.55}, {"member": "Br", "r²SCAN": 1.573, "LDA": 1.552, "PBE0": 1.58, "ωB97M-V": 1.59, "Hartree–Fock": 1.621, "MP2": 1.571, "CCSD(T)": 1.58}, {"member": "Kr", "r²SCAN": 1.637, "LDA": 1.613, "PBE0": 1.643, "ωB97M-V": 1.653, "Hartree–Fock": 1.686, "MP2": 1.632, "CCSD(T)": 1.644}, {"member": "Rb", "r²SCAN": 1.616, "LDA": 1.596, "PBE0": 1.624, "ωB97M-V": 1.635, "Hartree–Fock": 1.672, "MP2": 1.614, "CCSD(T)": 1.626}, {"member": "Sr", "r²SCAN": 1.588, "LDA": 1.569, "PBE0": 1.599, "ωB97M-V": 1.616, "Hartree–Fock": 1.649, "MP2": 1.588, "CCSD(T)": 1.602}, {"member": "Y", "r²SCAN": 1.56, "LDA": 1.538, "PBE0": 1.567, "ωB97M-V": 1.58, "Hartree–Fock": 1.616, "MP2": 1.552, "CCSD(T)": 1.567}, {"member": "Zr", "r²SCAN": 1.555, "LDA": 1.528, "PBE0": 1.559, "ωB97M-V": 1.573, "Hartree–Fock": 1.616, "MP2": 1.543, "CCSD(T)": 1.561}, {"member": "Nb", "r²SCAN": 1.56, "LDA": 1.53, "PBE0": 1.565, "ωB97M-V": 1.573, "Hartree–Fock": 1.636, "MP2": 1.541, "CCSD(T)": 1.557}, {"member": "Mo", "r²SCAN": 1.6, "LDA": 1.56, "PBE0": 1.609, "ωB97M-V": 1.614, "Hartree–Fock": 1.698, "MP2": 1.576, "CCSD(T)": 1.597}, {"member": "Tc", "r²SCAN": 1.594, "LDA": 1.553, "PBE0": 1.603, "ωB97M-V": 1.615, "Hartree–Fock": 1.697, "MP2": 1.573, "CCSD(T)": 1.603}, {"member": "Ru", "r²SCAN": 1.591, "LDA": 1.554, "PBE0": 1.601, "ωB97M-V": 1.611, "Hartree–Fock": 1.689, "MP2": 1.57, "CCSD(T)": 1.595}, {"member": "Rh", "r²SCAN": 1.607, "LDA": 1.575, "PBE0": 1.619, "ωB97M-V": 1.631, "Hartree–Fock": 1.701, "MP2": 1.591, "CCSD(T)": 1.614}, {"member": "Pd", "r²SCAN": 1.642, "LDA": 1.622, "PBE0": 1.659, "ωB97M-V": 1.681, "Hartree–Fock": 1.719, "MP2": 1.642, "CCSD(T)": 1.654}, {"member": "Ag", "r²SCAN": 1.684, "LDA": 1.663, "PBE0": 1.699, "ωB97M-V": 1.711, "Hartree–Fock": 1.746, "MP2": 1.697, "CCSD(T)": 1.702}, {"member": "Cd", "r²SCAN": 1.706, "LDA": 1.687, "PBE0": 1.717, "ωB97M-V": 1.726, "Hartree–Fock": 1.755, "MP2": 1.707, "CCSD(T)": 1.717}, {"member": "In", "r²SCAN": 1.682, "LDA": 1.664, "PBE0": 1.693, "ωB97M-V": 1.704, "Hartree–Fock": 1.736, "MP2": 1.681, "CCSD(T)": 1.692}, {"member": "Sn", "r²SCAN": 1.675, "LDA": 1.652, "PBE0": 1.685, "ωB97M-V": 1.695, "Hartree–Fock": 1.731, "MP2": 1.665, "CCSD(T)": 1.677}, {"member": "Sb", "r²SCAN": 1.686, "LDA": 1.661, "PBE0": 1.694, "ωB97M-V": 1.703, "Hartree–Fock": 1.736, "MP2": 1.68, "CCSD(T)": 1.69}, {"member": "Te", "r²SCAN": 1.674, "LDA": 1.653, "PBE0": 1.682, "ωB97M-V": 1.693, "Hartree–Fock": 1.729, "MP2": 1.668, "CCSD(T)": 1.68}, {"member": "I", "r²SCAN": 1.691, "LDA": 1.67, "PBE0": 1.698, "ωB97M-V": 1.709, "Hartree–Fock": 1.743, "MP2": 1.684, "CCSD(T)": 1.696}, {"member": "Xe", "r²SCAN": 1.73, "LDA": 1.706, "PBE0": 1.736, "ωB97M-V": 1.746, "Hartree–Fock": 1.781, "MP2": 1.724, "CCSD(T)": 1.736}, {"member": "Cs", "r²SCAN": 1.692, "LDA": 1.674, "PBE0": 1.701, "ωB97M-V": 1.711, "Hartree–Fock": 1.75, "MP2": 1.695, "CCSD(T)": 1.705}, {"member": "Ba", "r²SCAN": 1.651, "LDA": 1.634, "PBE0": 1.663, "ωB97M-V": 1.677, "Hartree–Fock": 1.716, "MP2": 1.657, "CCSD(T)": 1.67}, {"member": "La", "r²SCAN": 1.614, "LDA": 1.589, "PBE0": 1.625, "ωB97M-V": 1.633, "Hartree–Fock": 1.683, "MP2": 1.617, "CCSD(T)": 1.632}, {"member": "Lu", "r²SCAN": 1.575, "LDA": 1.556, "PBE0": 1.587, "ωB97M-V": 1.6, "Hartree–Fock": 1.631, "MP2": 1.568, "CCSD(T)": 1.585}, {"member": "Hf", "r²SCAN": 1.577, "LDA": 1.557, "PBE0": 1.589, "ωB97M-V": 1.603, "Hartree–Fock": 1.639, "MP2": 1.562, "CCSD(T)": 1.587}, {"member": "Ta", "r²SCAN": 1.58, "LDA": 1.557, "PBE0": 1.59, "ωB97M-V": 1.605, "Hartree–Fock": 1.648, "MP2": 1.567, "CCSD(T)": 1.587}, {"member": "W", "r²SCAN": 1.612, "LDA": 1.58, "PBE0": 1.623, "ωB97M-V": 1.629, "Hartree–Fock": 1.707, "MP2": 1.594, "CCSD(T)": 1.61}, {"member": "Re", "r²SCAN": 1.629, "LDA": 1.599, "PBE0": 1.645, "ωB97M-V": 1.663, "Hartree–Fock": 1.732, "MP2": 1.642, "CCSD(T)": 1.654}, {"member": "Os", "r²SCAN": 1.626, "LDA": 1.595, "PBE0": 1.639, "ωB97M-V": 1.656, "Hartree–Fock": 1.719, "MP2": 1.632, "CCSD(T)": 1.648}, {"member": "Ir", "r²SCAN": 1.631, "LDA": 1.603, "PBE0": 1.643, "ωB97M-V": 1.659, "Hartree–Fock": 1.72, "MP2": 1.636, "CCSD(T)": 1.651}, {"member": "Pt", "r²SCAN": 1.66, "LDA": 1.638, "PBE0": 1.675, "ωB97M-V": 1.689, "Hartree–Fock": 1.738, "MP2": 1.662, "CCSD(T)": 1.678}, {"member": "Au", "r²SCAN": 1.708, "LDA": 1.689, "PBE0": 1.723, "ωB97M-V": 1.736, "Hartree–Fock": 1.774, "MP2": 1.715, "CCSD(T)": 1.726}, {"member": "Hg", "r²SCAN": 1.761, "LDA": 1.741, "PBE0": 1.771, "ωB97M-V": 1.78, "Hartree–Fock": 1.812, "MP2": 1.761, "CCSD(T)": 1.773}, {"member": "Tl", "r²SCAN": 1.741, "LDA": 1.721, "PBE0": 1.751, "ωB97M-V": 1.763, "Hartree–Fock": 1.797, "MP2": 1.739, "CCSD(T)": 1.751}, {"member": "Pb", "r²SCAN": 1.737, "LDA": 1.712, "PBE0": 1.746, "ωB97M-V": 1.757, "Hartree–Fock": 1.795, "MP2": 1.724, "CCSD(T)": 1.738}, {"member": "Bi", "r²SCAN": 1.75, "LDA": 1.722, "PBE0": 1.758, "ωB97M-V": 1.768, "Hartree–Fock": 1.803, "MP2": 1.741, "CCSD(T)": 1.753}], "agreement": {"margin": 0.005, "all methods but Hartree–Fock": {"on_each_member's_sign": {"agree": 69, "disagree": 0}, "on_each_pair's_order": {"agree": 2218, "disagree": 17, "too_close_to_tell": 111}}, "all methods": {"on_each_member's_sign": {"agree": 69, "disagree": 0}, "on_each_pair's_order": {"agree": 2150, "disagree": 75, "too_close_to_tell": 121}}, "LDA against r²SCAN": {"on_each_member's_sign": {"agree": 69, "disagree": 0}, "on_each_pair's_order": {"agree": 2270, "disagree": 2, "too_close_to_tell": 74}, "mean_difference": -0.0227, "mean_absolute_difference_as_percent_of_the_mean_size": 1.5, "mean_absolute_difference_in_changes_between_members_as_percent_of_their_mean_size": 3.9}, "PBE0 against r²SCAN": {"on_each_member's_sign": {"agree": 69, "disagree": 0}, "on_each_pair's_order": {"agree": 2283, "disagree": 0, "too_close_to_tell": 63}, "mean_difference": 0.0103, "mean_absolute_difference_as_percent_of_the_mean_size": 0.7, "mean_absolute_difference_in_changes_between_members_as_percent_of_their_mean_size": 2.3}, "ωB97M-V against r²SCAN": {"on_each_member's_sign": {"agree": 69, "disagree": 0}, "on_each_pair's_order": {"agree": 2268, "disagree": 2, "too_close_to_tell": 76}, "mean_difference": 0.0213, "mean_absolute_difference_as_percent_of_the_mean_size": 1.4, "mean_absolute_difference_in_changes_between_members_as_percent_of_their_mean_size": 4.2}, "MP2 against r²SCAN": {"on_each_member's_sign": {"agree": 69, "disagree": 0}, "on_each_pair's_order": {"agree": 2241, "disagree": 12, "too_close_to_tell": 93}, "mean_difference": -0.00132, "mean_absolute_difference_as_percent_of_the_mean_size": 0.5, "mean_absolute_difference_in_changes_between_members_as_percent_of_their_mean_size": 6.4}, "CCSD(T) against r²SCAN": {"on_each_member's_sign": {"agree": 69, "disagree": 0}, "on_each_pair's_order": {"agree": 2267, "disagree": 6, "too_close_to_tell": 73}, "mean_difference": 0.00987, "mean_absolute_difference_as_percent_of_the_mean_size": 0.7, "mean_absolute_difference_in_changes_between_members_as_percent_of_their_mean_size": 4.2}, "Hartree–Fock against r²SCAN": {"on_each_member's_sign": {"agree": 69, "disagree": 0}, "on_each_pair's_order": {"agree": 2204, "disagree": 51, "too_close_to_tell": 91}, "mean_difference": 0.0636, "mean_absolute_difference_as_percent_of_the_mean_size": 4.2, "mean_absolute_difference_in_changes_between_members_as_percent_of_their_mean_size": 13.7}}}, {"quantity": "the closest approach at 100 eV, in Å", "methods_and_checks": [{"for": ["H", "He", "Li", "Be", "B", "C", "N", "O", "Ne", "Na", "Mg", "Al", "Si", "P", "S", "Cl", "Ar", "K", "Ca", "Sc", "Ti", "V", "Cr", "Mn", "Fe", "Co", "Ni", "Cu", "Zn", "Ga", "Ge", "As", "Se", "Br", "Kr", "Rb", "Sr", "Y", "Zr", "Nb", "Mo", "Ru", "Rh", "Pd", "Ag", "Cd", "In", "Sn", "Sb", "Te", "I", "Xe", "Cs", "Ba", "La", "Lu", "Hf", "Ta", "W", "Re", "Os", "Ir", "Pt", "Au", "Hg", "Tl", "Pb", "Bi"], "about": "All-electron calculations in PySCF, spin-unrestricted, with scalar relativity (spin-free X2C), Gaussian nuclei, density fitting and no spin–orbit coupling. The basis is Dyall's uncontracted all-electron triple-zeta one, to which we added even-tempered diffuse functions, and d and f functions in its gaps. It has no counterpoise correction. Of the functionals, r²SCAN is the main one, and only ωB97M-V has a term for dispersion. At each distance r²SCAN searched the spins and the numbers of filled σ, π, δ and φ orbitals, in the like double-zeta basis, with real orbitals and the symmetry C2v. It moved one electron at a time, tried the neighbouring distances' configurations and orbitals, and tried opposite spins on the two atoms. The other methods ranked up to twelve of its configurations within 2 eV of its lowest, in that basis. Its own lowest few and each of theirs were then run in the triple-zeta basis, where each method gives its lowest. They all start from r²SCAN's orbitals, so they can miss a state that it puts higher or lacks, as where Hartree–Fock would part the two spins further, or slide into another of the same symmetry. No solution's stability was tested, so one may be a saddle point, and too high. For each free atom, up to eight within 2 eV were run in every method. A d-block atom was also run from every high-spin filling of its s and d orbitals, and of their hybrids. Under about 100 eV, Hartree–Fock then made a like search of its own for the pair, and gives the lower of its two results. MP2 and CCSD(T) weren't run on that search's states. The turning point of a head-on collision with that energy in the centre-of-mass frame, by interpolating each method's energies. MP2 and CCSD(T) freeze the inner shells of heavy pairs. Hartree–Fock has no correlation, so it's also tallied apart. Pairs of noble gases missed our check against 26 curves of 14 pairs, which were fitted to the scattering of fast beams between 1954 and 1974, and mostly come from one review (Leonas, Sov. Phys. Usp. 15, 266 (1973)). At the middles of those curves, from 0.4 to 78 eV, r²SCAN's closest approach is off by a mean 5.4% (the mark was 5%, the signed mean is +3.7% and the worst 13%), CCSD(T)'s by 5.4% and the ZBL formula's by 9.7%. In its changes between pairs, of a mean 0.61 Å, r²SCAN is off by 21% (the mark was a third), with the right sign in 219 of the 222 over 0.1 Å. Other pairs are unchecked."}, {"for": ["Tc"], "about": "All-electron calculations in PySCF, spin-unrestricted, with scalar relativity (spin-free X2C), Gaussian nuclei, density fitting and no spin–orbit coupling. The basis is Dyall's uncontracted all-electron triple-zeta one, to which we added even-tempered diffuse functions, and d and f functions in its gaps. It has no counterpoise correction. Of the functionals, r²SCAN is the main one, and only ωB97M-V has a term for dispersion. At each distance r²SCAN searched the spins and the numbers of filled σ, π, δ and φ orbitals, in the like double-zeta basis, with real orbitals and the symmetry C2v. It moved one electron at a time, tried the neighbouring distances' configurations and orbitals, and tried opposite spins on the two atoms. The other methods ranked up to twelve of its configurations within 2 eV of its lowest, in that basis. Its own lowest few and each of theirs were then run in the triple-zeta basis, where each method gives its lowest. They all start from r²SCAN's orbitals, so they can miss a state that it puts higher or lacks, as where Hartree–Fock would part the two spins further, or slide into another of the same symmetry. No solution's stability was tested, so one may be a saddle point, and too high. For each free atom, up to eight within 2 eV were run in every method. A d-block atom was also run from every high-spin filling of its s and d orbitals, and of their hybrids. Under about 100 eV, Hartree–Fock then made a like search of its own for the pair, and gives the lower of its two results. MP2 and CCSD(T) weren't run on that search's states. Since r²SCAN doesn't keep Tc's d⁵s², every method, with MP2 and CCSD(T), was also run under about 15 eV from the free atoms' Hartree–Fock orbitals, with Tc in that state and any spins opposed, and gives its lowest result. The turning point of a head-on collision with that energy in the centre-of-mass frame, by interpolating each method's energies. MP2 and CCSD(T) freeze the inner shells of heavy pairs. Hartree–Fock has no correlation, so it's also tallied apart. Pairs of noble gases missed our check against 26 curves of 14 pairs, which were fitted to the scattering of fast beams between 1954 and 1974, and mostly come from one review (Leonas, Sov. Phys. Usp. 15, 266 (1973)). At the middles of those curves, from 0.4 to 78 eV, r²SCAN's closest approach is off by a mean 5.4% (the mark was 5%, the signed mean is +3.7% and the worst 13%), CCSD(T)'s by 5.4% and the ZBL formula's by 9.7%. In its changes between pairs, of a mean 0.61 Å, r²SCAN is off by 21% (the mark was a third), with the right sign in 219 of the 222 over 0.1 Å. Other pairs are unchecked."}], "members": [{"member": "H", "r²SCAN": 0.507, "LDA": 0.507, "PBE0": 0.508, "ωB97M-V": 0.508, "Hartree–Fock": 0.508, "MP2": 0.508, "CCSD(T)": 0.507}, {"member": "He", "r²SCAN": 0.621, "LDA": 0.619, "PBE0": 0.621, "ωB97M-V": 0.622, "Hartree–Fock": 0.622, "MP2": 0.621, "CCSD(T)": 0.621}, {"member": "Li", "r²SCAN": 0.704, "LDA": 0.7, "PBE0": 0.704, "ωB97M-V": 0.705, "Hartree–Fock": 0.707, "MP2": 0.704, "CCSD(T)": 0.704}, {"member": "Be", "r²SCAN": 0.762, "LDA": 0.757, "PBE0": 0.762, "ωB97M-V": 0.764, "Hartree–Fock": 0.766, "MP2": 0.763, "CCSD(T)": 0.763}, {"member": "B", "r²SCAN": 0.786, "LDA": 0.782, "PBE0": 0.786, "ωB97M-V": 0.787, "Hartree–Fock": 0.789, "MP2": 0.786, "CCSD(T)": 0.787}, {"member": "C", "r²SCAN": 0.797, "LDA": 0.794, "PBE0": 0.797, "ωB97M-V": 0.798, "Hartree–Fock": 0.8, "MP2": 0.797, "CCSD(T)": 0.797}, {"member": "N", "r²SCAN": 0.817, "LDA": 0.813, "PBE0": 0.817, "ωB97M-V": 0.818, "Hartree–Fock": 0.819, "MP2": 0.818, "CCSD(T)": 0.818}, {"member": "O", "r²SCAN": 0.841, "LDA": 0.837, "PBE0": 0.842, "ωB97M-V": 0.843, "Hartree–Fock": 0.845, "MP2": 0.842, "CCSD(T)": 0.842}, {"member": "Ne", "r²SCAN": 0.929, "LDA": 0.923, "PBE0": 0.929, "ωB97M-V": 0.93, "Hartree–Fock": 0.933, "MP2": 0.93, "CCSD(T)": 0.93}, {"member": "Na", "r²SCAN": 0.96, "LDA": 0.955, "PBE0": 0.96, "ωB97M-V": 0.962, "Hartree–Fock": 0.965, "MP2": 0.962, "CCSD(T)": 0.961}, {"member": "Mg", "r²SCAN": 0.984, "LDA": 0.98, "PBE0": 0.985, "ωB97M-V": 0.987, "Hartree–Fock": 0.988, "MP2": 0.986, "CCSD(T)": 0.986}, {"member": "Al", "r²SCAN": 0.993, "LDA": 0.988, "PBE0": 0.994, "ωB97M-V": 0.995, "Hartree–Fock": 0.998, "MP2": 0.994, "CCSD(T)": 0.994}, {"member": "Si", "r²SCAN": 0.995, "LDA": 0.991, "PBE0": 0.996, "ωB97M-V": 0.998, "Hartree–Fock": 1.001, "MP2": 0.996, "CCSD(T)": 0.997}, {"member": "P", "r²SCAN": 0.998, "LDA": 0.994, "PBE0": 0.999, "ωB97M-V": 1.0, "Hartree–Fock": 1.003, "MP2": 0.999, "CCSD(T)": 1.0}, {"member": "S", "r²SCAN": 1.002, "LDA": 0.998, "PBE0": 1.003, "ωB97M-V": 1.004, "Hartree–Fock": 1.007, "MP2": 1.004, "CCSD(T)": 1.004}, {"member": "Cl", "r²SCAN": 1.011, "LDA": 1.006, "PBE0": 1.011, "ωB97M-V": 1.013, "Hartree–Fock": 1.016, "MP2": 1.011, "CCSD(T)": 1.012}, {"member": "Ar", "r²SCAN": 1.027, "LDA": 1.022, "PBE0": 1.028, "ωB97M-V": 1.03, "Hartree–Fock": 1.036, "MP2": 1.027, "CCSD(T)": 1.029}, {"member": "K", "r²SCAN": 1.031, "LDA": 1.026, "PBE0": 1.032, "ωB97M-V": 1.034, "Hartree–Fock": 1.041, "MP2": 1.032, "CCSD(T)": 1.034}, {"member": "Ca", "r²SCAN": 1.027, "LDA": 1.022, "PBE0": 1.028, "ωB97M-V": 1.031, "Hartree–Fock": 1.037, "MP2": 1.029, "CCSD(T)": 1.031}, {"member": "Sc", "r²SCAN": 1.022, "LDA": 1.017, "PBE0": 1.023, "ωB97M-V": 1.025, "Hartree–Fock": 1.031, "MP2": 1.022, "CCSD(T)": 1.025}, {"member": "Ti", "r²SCAN": 1.022, "LDA": 1.017, "PBE0": 1.023, "ωB97M-V": 1.026, "Hartree–Fock": 1.032, "MP2": 1.021, "CCSD(T)": 1.025}, {"member": "V", "r²SCAN": 1.024, "LDA": 1.018, "PBE0": 1.025, "ωB97M-V": 1.026, "Hartree–Fock": 1.033, "MP2": 1.023, "CCSD(T)": 1.026}, {"member": "Cr", "r²SCAN": 1.028, "LDA": 1.022, "PBE0": 1.029, "ωB97M-V": 1.03, "Hartree–Fock": 1.037, "MP2": 1.027, "CCSD(T)": 1.029}, {"member": "Mn", "r²SCAN": 1.03, "LDA": 1.023, "PBE0": 1.031, "ωB97M-V": 1.033, "Hartree–Fock": 1.044, "MP2": 1.028, "CCSD(T)": 1.032}, {"member": "Fe", "r²SCAN": 1.029, "LDA": 1.023, "PBE0": 1.03, "ωB97M-V": 1.033, "Hartree–Fock": 1.042, "MP2": 1.027, "CCSD(T)": 1.031}, {"member": "Co", "r²SCAN": 1.036, "LDA": 1.03, "PBE0": 1.037, "ωB97M-V": 1.04, "Hartree–Fock": 1.049, "MP2": 1.033, "CCSD(T)": 1.038}, {"member": "Ni", "r²SCAN": 1.046, "LDA": 1.041, "PBE0": 1.048, "ωB97M-V": 1.05, "Hartree–Fock": 1.058, "MP2": 1.046, "CCSD(T)": 1.048}, {"member": "Cu", "r²SCAN": 1.061, "LDA": 1.057, "PBE0": 1.063, "ωB97M-V": 1.064, "Hartree–Fock": 1.068, "MP2": 1.064, "CCSD(T)": 1.064}, {"member": "Zn", "r²SCAN": 1.083, "LDA": 1.079, "PBE0": 1.085, "ωB97M-V": 1.087, "Hartree–Fock": 1.09, "MP2": 1.083, "CCSD(T)": 1.084}, {"member": "Ga", "r²SCAN": 1.094, "LDA": 1.09, "PBE0": 1.096, "ωB97M-V": 1.098, "Hartree–Fock": 1.102, "MP2": 1.094, "CCSD(T)": 1.096}, {"member": "Ge", "r²SCAN": 1.101, "LDA": 1.096, "PBE0": 1.102, "ωB97M-V": 1.104, "Hartree–Fock": 1.108, "MP2": 1.1, "CCSD(T)": 1.102}, {"member": "As", "r²SCAN": 1.107, "LDA": 1.103, "PBE0": 1.108, "ωB97M-V": 1.11, "Hartree–Fock": 1.114, "MP2": 1.107, "CCSD(T)": 1.108}, {"member": "Se", "r²SCAN": 1.113, "LDA": 1.108, "PBE0": 1.114, "ωB97M-V": 1.115, "Hartree–Fock": 1.119, "MP2": 1.112, "CCSD(T)": 1.114}, {"member": "Br", "r²SCAN": 1.121, "LDA": 1.116, "PBE0": 1.122, "ωB97M-V": 1.123, "Hartree–Fock": 1.127, "MP2": 1.12, "CCSD(T)": 1.122}, {"member": "Kr", "r²SCAN": 1.134, "LDA": 1.129, "PBE0": 1.134, "ωB97M-V": 1.136, "Hartree–Fock": 1.141, "MP2": 1.133, "CCSD(T)": 1.135}, {"member": "Rb", "r²SCAN": 1.136, "LDA": 1.132, "PBE0": 1.137, "ωB97M-V": 1.139, "Hartree–Fock": 1.143, "MP2": 1.137, "CCSD(T)": 1.138}, {"member": "Sr", "r²SCAN": 1.134, "LDA": 1.13, "PBE0": 1.135, "ωB97M-V": 1.137, "Hartree–Fock": 1.142, "MP2": 1.135, "CCSD(T)": 1.136}, {"member": "Y", "r²SCAN": 1.13, "LDA": 1.126, "PBE0": 1.131, "ωB97M-V": 1.133, "Hartree–Fock": 1.136, "MP2": 1.131, "CCSD(T)": 1.132}, {"member": "Zr", "r²SCAN": 1.13, "LDA": 1.125, "PBE0": 1.13, "ωB97M-V": 1.132, "Hartree–Fock": 1.135, "MP2": 1.128, "CCSD(T)": 1.131}, {"member": "Nb", "r²SCAN": 1.132, "LDA": 1.127, "PBE0": 1.132, "ωB97M-V": 1.133, "Hartree–Fock": 1.138, "MP2": 1.131, "CCSD(T)": 1.132}, {"member": "Mo", "r²SCAN": 1.136, "LDA": 1.13, "PBE0": 1.136, "ωB97M-V": 1.137, "Hartree–Fock": 1.142, "MP2": 1.135, "CCSD(T)": 1.136}, {"member": "Tc", "r²SCAN": 1.135, "LDA": 1.129, "PBE0": 1.135, "ωB97M-V": 1.136, "Hartree–Fock": 1.143, "MP2": 1.134, "CCSD(T)": 1.136}, {"member": "Ru", "r²SCAN": 1.138, "LDA": 1.132, "PBE0": 1.138, "ωB97M-V": 1.139, "Hartree–Fock": 1.144, "MP2": 1.136, "CCSD(T)": 1.138}, {"member": "Rh", "r²SCAN": 1.149, "LDA": 1.144, "PBE0": 1.15, "ωB97M-V": 1.152, "Hartree–Fock": 1.156, "MP2": 1.148, "CCSD(T)": 1.15}, {"member": "Pd", "r²SCAN": 1.168, "LDA": 1.164, "PBE0": 1.169, "ωB97M-V": 1.172, "Hartree–Fock": 1.172, "MP2": 1.169, "CCSD(T)": 1.17}, {"member": "Ag", "r²SCAN": 1.19, "LDA": 1.185, "PBE0": 1.191, "ωB97M-V": 1.194, "Hartree–Fock": 1.198, "MP2": 1.193, "CCSD(T)": 1.194}, {"member": "Cd", "r²SCAN": 1.207, "LDA": 1.202, "PBE0": 1.208, "ωB97M-V": 1.211, "Hartree–Fock": 1.215, "MP2": 1.21, "CCSD(T)": 1.211}, {"member": "In", "r²SCAN": 1.214, "LDA": 1.208, "PBE0": 1.215, "ωB97M-V": 1.217, "Hartree–Fock": 1.222, "MP2": 1.216, "CCSD(T)": 1.218}, {"member": "Sn", "r²SCAN": 1.218, "LDA": 1.212, "PBE0": 1.219, "ωB97M-V": 1.221, "Hartree–Fock": 1.228, "MP2": 1.218, "CCSD(T)": 1.22}, {"member": "Sb", "r²SCAN": 1.222, "LDA": 1.216, "PBE0": 1.222, "ωB97M-V": 1.224, "Hartree–Fock": 1.232, "MP2": 1.222, "CCSD(T)": 1.224}, {"member": "Te", "r²SCAN": 1.221, "LDA": 1.215, "PBE0": 1.222, "ωB97M-V": 1.224, "Hartree–Fock": 1.231, "MP2": 1.221, "CCSD(T)": 1.223}, {"member": "I", "r²SCAN": 1.222, "LDA": 1.217, "PBE0": 1.223, "ωB97M-V": 1.225, "Hartree–Fock": 1.232, "MP2": 1.222, "CCSD(T)": 1.224}, {"member": "Xe", "r²SCAN": 1.227, "LDA": 1.221, "PBE0": 1.227, "ωB97M-V": 1.23, "Hartree–Fock": 1.237, "MP2": 1.227, "CCSD(T)": 1.229}, {"member": "Cs", "r²SCAN": 1.22, "LDA": 1.215, "PBE0": 1.221, "ωB97M-V": 1.223, "Hartree–Fock": 1.231, "MP2": 1.223, "CCSD(T)": 1.225}, {"member": "Ba", "r²SCAN": 1.208, "LDA": 1.203, "PBE0": 1.21, "ωB97M-V": 1.212, "Hartree–Fock": 1.221, "MP2": 1.212, "CCSD(T)": 1.214}, {"member": "La", "r²SCAN": 1.194, "LDA": 1.188, "PBE0": 1.195, "ωB97M-V": 1.197, "Hartree–Fock": 1.209, "MP2": 1.197, "CCSD(T)": 1.2}, {"member": "Lu", "r²SCAN": 1.157, "LDA": 1.153, "PBE0": 1.159, "ωB97M-V": 1.161, "Hartree–Fock": 1.164, "MP2": 1.154, "CCSD(T)": 1.158}, {"member": "Hf", "r²SCAN": 1.162, "LDA": 1.158, "PBE0": 1.164, "ωB97M-V": 1.166, "Hartree–Fock": 1.168, "MP2": 1.158, "CCSD(T)": 1.162}, {"member": "Ta", "r²SCAN": 1.168, "LDA": 1.164, "PBE0": 1.169, "ωB97M-V": 1.171, "Hartree–Fock": 1.175, "MP2": 1.165, "CCSD(T)": 1.169}, {"member": "W", "r²SCAN": 1.175, "LDA": 1.169, "PBE0": 1.175, "ωB97M-V": 1.176, "Hartree–Fock": 1.181, "MP2": 1.171, "CCSD(T)": 1.174}, {"member": "Re", "r²SCAN": 1.18, "LDA": 1.175, "PBE0": 1.181, "ωB97M-V": 1.183, "Hartree–Fock": 1.189, "MP2": 1.184, "CCSD(T)": 1.185}, {"member": "Os", "r²SCAN": 1.183, "LDA": 1.178, "PBE0": 1.183, "ωB97M-V": 1.185, "Hartree–Fock": 1.19, "MP2": 1.185, "CCSD(T)": 1.186}, {"member": "Ir", "r²SCAN": 1.193, "LDA": 1.187, "PBE0": 1.193, "ωB97M-V": 1.195, "Hartree–Fock": 1.199, "MP2": 1.194, "CCSD(T)": 1.196}, {"member": "Pt", "r²SCAN": 1.209, "LDA": 1.205, "PBE0": 1.211, "ωB97M-V": 1.213, "Hartree–Fock": 1.215, "MP2": 1.212, "CCSD(T)": 1.213}, {"member": "Au", "r²SCAN": 1.231, "LDA": 1.227, "PBE0": 1.233, "ωB97M-V": 1.236, "Hartree–Fock": 1.238, "MP2": 1.234, "CCSD(T)": 1.236}, {"member": "Hg", "r²SCAN": 1.254, "LDA": 1.249, "PBE0": 1.255, "ωB97M-V": 1.258, "Hartree–Fock": 1.261, "MP2": 1.257, "CCSD(T)": 1.258}, {"member": "Tl", "r²SCAN": 1.262, "LDA": 1.256, "PBE0": 1.263, "ωB97M-V": 1.265, "Hartree–Fock": 1.27, "MP2": 1.264, "CCSD(T)": 1.265}, {"member": "Pb", "r²SCAN": 1.267, "LDA": 1.261, "PBE0": 1.268, "ωB97M-V": 1.27, "Hartree–Fock": 1.277, "MP2": 1.268, "CCSD(T)": 1.27}, {"member": "Bi", "r²SCAN": 1.273, "LDA": 1.266, "PBE0": 1.274, "ωB97M-V": 1.276, "Hartree–Fock": 1.283, "MP2": 1.273, "CCSD(T)": 1.275}], "agreement": {"margin": 0.005, "all methods but Hartree–Fock": {"on_each_member's_sign": {"agree": 69, "disagree": 0}, "on_each_pair's_order": {"agree": 2240, "disagree": 0, "too_close_to_tell": 106}}, "all methods": {"on_each_member's_sign": {"agree": 69, "disagree": 0}, "on_each_pair's_order": {"agree": 2240, "disagree": 0, "too_close_to_tell": 106}}, "LDA against r²SCAN": {"on_each_member's_sign": {"agree": 69, "disagree": 0}, "on_each_pair's_order": {"agree": 2249, "disagree": 0, "too_close_to_tell": 97}, "mean_difference": -0.00487, "mean_absolute_difference_as_percent_of_the_mean_size": 0.5, "mean_absolute_difference_in_changes_between_members_as_percent_of_their_mean_size": 0.7}, "PBE0 against r²SCAN": {"on_each_member's_sign": {"agree": 69, "disagree": 0}, "on_each_pair's_order": {"agree": 2255, "disagree": 0, "too_close_to_tell": 91}, "mean_difference": 0.000841, "mean_absolute_difference_as_percent_of_the_mean_size": 0.1, "mean_absolute_difference_in_changes_between_members_as_percent_of_their_mean_size": 0.4}, "ωB97M-V against r²SCAN": {"on_each_member's_sign": {"agree": 69, "disagree": 0}, "on_each_pair's_order": {"agree": 2251, "disagree": 0, "too_close_to_tell": 95}, "mean_difference": 0.00267, "mean_absolute_difference_as_percent_of_the_mean_size": 0.2, "mean_absolute_difference_in_changes_between_members_as_percent_of_their_mean_size": 0.7}, "MP2 against r²SCAN": {"on_each_member's_sign": {"agree": 69, "disagree": 0}, "on_each_pair's_order": {"agree": 2246, "disagree": 0, "too_close_to_tell": 100}, "mean_difference": 0.000362, "mean_absolute_difference_as_percent_of_the_mean_size": 0.1, "mean_absolute_difference_in_changes_between_members_as_percent_of_their_mean_size": 1.2}, "CCSD(T) against r²SCAN": {"on_each_member's_sign": {"agree": 69, "disagree": 0}, "on_each_pair's_order": {"agree": 2250, "disagree": 0, "too_close_to_tell": 96}, "mean_difference": 0.00197, "mean_absolute_difference_as_percent_of_the_mean_size": 0.2, "mean_absolute_difference_in_changes_between_members_as_percent_of_their_mean_size": 1.0}, "Hartree–Fock against r²SCAN": {"on_each_member's_sign": {"agree": 69, "disagree": 0}, "on_each_pair's_order": {"agree": 2255, "disagree": 0, "too_close_to_tell": 91}, "mean_difference": 0.00732, "mean_absolute_difference_as_percent_of_the_mean_size": 0.7, "mean_absolute_difference_in_changes_between_members_as_percent_of_their_mean_size": 2.0}}}, {"quantity": "the closest approach at 100 eV less the ZBL formula's, in % of that", "methods_and_checks": [{"for": ["H", "He", "Li", "Be", "B", "C", "N", "O", "Ne", "Na", "Mg", "Al", "Si", "P", "S", "Cl", "Ar", "K", "Ca", "Sc", "Ti", "V", "Cr", "Mn", "Fe", "Co", "Ni", "Cu", "Zn", "Ga", "Ge", "As", "Se", "Br", "Kr", "Rb", "Sr", "Y", "Zr", "Nb", "Mo", "Ru", "Rh", "Pd", "Ag", "Cd", "In", "Sn", "Sb", "Te", "I", "Xe", "Cs", "Ba", "La", "Lu", "Hf", "Ta", "W", "Re", "Os", "Ir", "Pt", "Au", "Hg", "Tl", "Pb", "Bi"], "about": "All-electron calculations in PySCF, spin-unrestricted, with scalar relativity (spin-free X2C), Gaussian nuclei, density fitting and no spin–orbit coupling. The basis is Dyall's uncontracted all-electron triple-zeta one, to which we added even-tempered diffuse functions, and d and f functions in its gaps. It has no counterpoise correction. Of the functionals, r²SCAN is the main one, and only ωB97M-V has a term for dispersion. At each distance r²SCAN searched the spins and the numbers of filled σ, π, δ and φ orbitals, in the like double-zeta basis, with real orbitals and the symmetry C2v. It moved one electron at a time, tried the neighbouring distances' configurations and orbitals, and tried opposite spins on the two atoms. The other methods ranked up to twelve of its configurations within 2 eV of its lowest, in that basis. Its own lowest few and each of theirs were then run in the triple-zeta basis, where each method gives its lowest. They all start from r²SCAN's orbitals, so they can miss a state that it puts higher or lacks, as where Hartree–Fock would part the two spins further, or slide into another of the same symmetry. No solution's stability was tested, so one may be a saddle point, and too high. For each free atom, up to eight within 2 eV were run in every method. A d-block atom was also run from every high-spin filling of its s and d orbitals, and of their hybrids. Under about 100 eV, Hartree–Fock then made a like search of its own for the pair, and gives the lower of its two results. MP2 and CCSD(T) weren't run on that search's states. The turning point of a head-on collision with that energy in the centre-of-mass frame, by interpolating each method's energies. MP2 and CCSD(T) freeze the inner shells of heavy pairs. Hartree–Fock has no correlation, so it's also tallied apart. Pairs of noble gases missed our check against 26 curves of 14 pairs, which were fitted to the scattering of fast beams between 1954 and 1974, and mostly come from one review (Leonas, Sov. Phys. Usp. 15, 266 (1973)). At the middles of those curves, from 0.4 to 78 eV, r²SCAN's closest approach is off by a mean 5.4% (the mark was 5%, the signed mean is +3.7% and the worst 13%), CCSD(T)'s by 5.4% and the ZBL formula's by 9.7%. In its changes between pairs, of a mean 0.61 Å, r²SCAN is off by 21% (the mark was a third), with the right sign in 219 of the 222 over 0.1 Å. Other pairs are unchecked."}, {"for": ["Tc"], "about": "All-electron calculations in PySCF, spin-unrestricted, with scalar relativity (spin-free X2C), Gaussian nuclei, density fitting and no spin–orbit coupling. The basis is Dyall's uncontracted all-electron triple-zeta one, to which we added even-tempered diffuse functions, and d and f functions in its gaps. It has no counterpoise correction. Of the functionals, r²SCAN is the main one, and only ωB97M-V has a term for dispersion. At each distance r²SCAN searched the spins and the numbers of filled σ, π, δ and φ orbitals, in the like double-zeta basis, with real orbitals and the symmetry C2v. It moved one electron at a time, tried the neighbouring distances' configurations and orbitals, and tried opposite spins on the two atoms. The other methods ranked up to twelve of its configurations within 2 eV of its lowest, in that basis. Its own lowest few and each of theirs were then run in the triple-zeta basis, where each method gives its lowest. They all start from r²SCAN's orbitals, so they can miss a state that it puts higher or lacks, as where Hartree–Fock would part the two spins further, or slide into another of the same symmetry. No solution's stability was tested, so one may be a saddle point, and too high. For each free atom, up to eight within 2 eV were run in every method. A d-block atom was also run from every high-spin filling of its s and d orbitals, and of their hybrids. Under about 100 eV, Hartree–Fock then made a like search of its own for the pair, and gives the lower of its two results. MP2 and CCSD(T) weren't run on that search's states. Since r²SCAN doesn't keep Tc's d⁵s², every method, with MP2 and CCSD(T), was also run under about 15 eV from the free atoms' Hartree–Fock orbitals, with Tc in that state and any spins opposed, and gives its lowest result. The turning point of a head-on collision with that energy in the centre-of-mass frame, by interpolating each method's energies. MP2 and CCSD(T) freeze the inner shells of heavy pairs. Hartree–Fock has no correlation, so it's also tallied apart. Pairs of noble gases missed our check against 26 curves of 14 pairs, which were fitted to the scattering of fast beams between 1954 and 1974, and mostly come from one review (Leonas, Sov. Phys. Usp. 15, 266 (1973)). At the middles of those curves, from 0.4 to 78 eV, r²SCAN's closest approach is off by a mean 5.4% (the mark was 5%, the signed mean is +3.7% and the worst 13%), CCSD(T)'s by 5.4% and the ZBL formula's by 9.7%. In its changes between pairs, of a mean 0.61 Å, r²SCAN is off by 21% (the mark was a third), with the right sign in 219 of the 222 over 0.1 Å. Other pairs are unchecked."}], "members": [{"member": "H", "r²SCAN": -6.6, "LDA": -6.6, "PBE0": -6.5, "ωB97M-V": -6.4, "Hartree–Fock": -6.4, "MP2": -6.4, "CCSD(T)": -6.5}, {"member": "He", "r²SCAN": -6.7, "LDA": -7.0, "PBE0": -6.7, "ωB97M-V": -6.6, "Hartree–Fock": -6.5, "MP2": -6.8, "CCSD(T)": -6.8}, {"member": "Li", "r²SCAN": -5.0, "LDA": -5.4, "PBE0": -4.9, "ωB97M-V": -4.8, "Hartree–Fock": -4.6, "MP2": -4.9, "CCSD(T)": -5.0}, {"member": "Be", "r²SCAN": -4.1, "LDA": -4.7, "PBE0": -4.0, "ωB97M-V": -3.9, "Hartree–Fock": -3.5, "MP2": -4.0, "CCSD(T)": -4.0}, {"member": "B", "r²SCAN": -6.1, "LDA": -6.5, "PBE0": -6.0, "ωB97M-V": -5.9, "Hartree–Fock": -5.7, "MP2": -6.0, "CCSD(T)": -5.9}, {"member": "C", "r²SCAN": -8.4, "LDA": -8.8, "PBE0": -8.4, "ωB97M-V": -8.3, "Hartree–Fock": -8.1, "MP2": -8.4, "CCSD(T)": -8.4}, {"member": "N", "r²SCAN": -9.1, "LDA": -9.5, "PBE0": -9.1, "ωB97M-V": -9.0, "Hartree–Fock": -8.9, "MP2": -9.0, "CCSD(T)": -9.0}, {"member": "O", "r²SCAN": -8.9, "LDA": -9.4, "PBE0": -8.9, "ωB97M-V": -8.8, "Hartree–Fock": -8.5, "MP2": -8.8, "CCSD(T)": -8.8}, {"member": "Ne", "r²SCAN": -3.7, "LDA": -4.3, "PBE0": -3.7, "ωB97M-V": -3.5, "Hartree–Fock": -3.2, "MP2": -3.6, "CCSD(T)": -3.6}, {"member": "Na", "r²SCAN": -2.2, "LDA": -2.7, "PBE0": -2.2, "ωB97M-V": -2.0, "Hartree–Fock": -1.7, "MP2": -2.0, "CCSD(T)": -2.1}, {"member": "Mg", "r²SCAN": -1.3, "LDA": -1.7, "PBE0": -1.3, "ωB97M-V": -1.0, "Hartree–Fock": -0.9, "MP2": -1.2, "CCSD(T)": -1.2}, {"member": "Al", "r²SCAN": -1.8, "LDA": -2.3, "PBE0": -1.8, "ωB97M-V": -1.6, "Hartree–Fock": -1.3, "MP2": -1.8, "CCSD(T)": -1.7}, {"member": "Si", "r²SCAN": -2.9, "LDA": -3.3, "PBE0": -2.8, "ωB97M-V": -2.6, "Hartree–Fock": -2.3, "MP2": -2.8, "CCSD(T)": -2.7}, {"member": "P", "r²SCAN": -3.7, "LDA": -4.1, "PBE0": -3.6, "ωB97M-V": -3.5, "Hartree–Fock": -3.2, "MP2": -3.7, "CCSD(T)": -3.6}, {"member": "S", "r²SCAN": -4.4, "LDA": -4.8, "PBE0": -4.3, "ωB97M-V": -4.2, "Hartree–Fock": -3.9, "MP2": -4.3, "CCSD(T)": -4.2}, {"member": "Cl", "r²SCAN": -4.5, "LDA": -5.0, "PBE0": -4.5, "ωB97M-V": -4.3, "Hartree–Fock": -4.0, "MP2": -4.5, "CCSD(T)": -4.4}, {"member": "Ar", "r²SCAN": -3.8, "LDA": -4.4, "PBE0": -3.8, "ωB97M-V": -3.6, "Hartree–Fock": -3.1, "MP2": -3.9, "CCSD(T)": -3.7}, {"member": "K", "r²SCAN": -4.3, "LDA": -4.8, "PBE0": -4.2, "ωB97M-V": -4.0, "Hartree–Fock": -3.4, "MP2": -4.3, "CCSD(T)": -4.1}, {"member": "Ca", "r²SCAN": -5.5, "LDA": -5.9, "PBE0": -5.4, "ωB97M-V": -5.1, "Hartree–Fock": -4.5, "MP2": -5.3, "CCSD(T)": -5.1}, {"member": "Sc", "r²SCAN": -6.7, "LDA": -7.1, "PBE0": -6.6, "ωB97M-V": -6.3, "Hartree–Fock": -5.8, "MP2": -6.6, "CCSD(T)": -6.4}, {"member": "Ti", "r²SCAN": -7.3, "LDA": -7.8, "PBE0": -7.2, "ωB97M-V": -7.0, "Hartree–Fock": -6.4, "MP2": -7.4, "CCSD(T)": -7.1}, {"member": "V", "r²SCAN": -7.7, "LDA": -8.3, "PBE0": -7.7, "ωB97M-V": -7.5, "Hartree–Fock": -6.9, "MP2": -7.9, "CCSD(T)": -7.6}, {"member": "Cr", "r²SCAN": -8.0, "LDA": -8.5, "PBE0": -7.9, "ωB97M-V": -7.8, "Hartree–Fock": -7.2, "MP2": -8.1, "CCSD(T)": -7.9}, {"member": "Mn", "r²SCAN": -8.4, "LDA": -9.0, "PBE0": -8.3, "ωB97M-V": -8.1, "Hartree–Fock": -7.1, "MP2": -8.5, "CCSD(T)": -8.1}, {"member": "Fe", "r²SCAN": -9.0, "LDA": -9.5, "PBE0": -8.9, "ωB97M-V": -8.6, "Hartree–Fock": -7.9, "MP2": -9.2, "CCSD(T)": -8.8}, {"member": "Co", "r²SCAN": -8.9, "LDA": -9.4, "PBE0": -8.7, "ωB97M-V": -8.5, "Hartree–Fock": -7.7, "MP2": -9.1, "CCSD(T)": -8.7}, {"member": "Ni", "r²SCAN": -8.5, "LDA": -8.9, "PBE0": -8.3, "ωB97M-V": -8.1, "Hartree–Fock": -7.4, "MP2": -8.5, "CCSD(T)": -8.3}, {"member": "Cu", "r²SCAN": -7.6, "LDA": -7.9, "PBE0": -7.4, "ωB97M-V": -7.3, "Hartree–Fock": -7.0, "MP2": -7.3, "CCSD(T)": -7.3}, {"member": "Zn", "r²SCAN": -6.2, "LDA": -6.5, "PBE0": -6.0, "ωB97M-V": -5.8, "Hartree–Fock": -5.5, "MP2": -6.1, "CCSD(T)": -6.1}, {"member": "Ga", "r²SCAN": -5.6, "LDA": -6.0, "PBE0": -5.4, "ωB97M-V": -5.3, "Hartree–Fock": -4.9, "MP2": -5.6, "CCSD(T)": -5.5}, {"member": "Ge", "r²SCAN": -5.4, "LDA": -5.8, "PBE0": -5.3, "ωB97M-V": -5.2, "Hartree–Fock": -4.8, "MP2": -5.5, "CCSD(T)": -5.3}, {"member": "As", "r²SCAN": -5.3, "LDA": -5.7, "PBE0": -5.2, "ωB97M-V": -5.1, "Hartree–Fock": -4.7, "MP2": -5.3, "CCSD(T)": -5.2}, {"member": "Se", "r²SCAN": -5.2, "LDA": -5.6, "PBE0": -5.1, "ωB97M-V": -5.0, "Hartree–Fock": -4.7, "MP2": -5.3, "CCSD(T)": -5.1}, {"member": "Br", "r²SCAN": -4.9, "LDA": -5.3, "PBE0": -4.8, "ωB97M-V": -4.7, "Hartree–Fock": -4.4, "MP2": -4.9, "CCSD(T)": -4.8}, {"member": "Kr", "r²SCAN": -4.1, "LDA": -4.6, "PBE0": -4.1, "ωB97M-V": -3.9, "Hartree–Fock": -3.6, "MP2": -4.2, "CCSD(T)": -4.1}, {"member": "Rb", "r²SCAN": -4.3, "LDA": -4.7, "PBE0": -4.2, "ωB97M-V": -4.1, "Hartree–Fock": -3.7, "MP2": -4.3, "CCSD(T)": -4.1}, {"member": "Sr", "r²SCAN": -4.8, "LDA": -5.1, "PBE0": -4.7, "ωB97M-V": -4.5, "Hartree–Fock": -4.2, "MP2": -4.8, "CCSD(T)": -4.6}, {"member": "Y", "r²SCAN": -5.4, "LDA": -5.8, "PBE0": -5.4, "ωB97M-V": -5.2, "Hartree–Fock": -4.9, "MP2": -5.4, "CCSD(T)": -5.3}, {"member": "Zr", "r²SCAN": -5.8, "LDA": -6.2, "PBE0": -5.8, "ωB97M-V": -5.6, "Hartree–Fock": -5.4, "MP2": -5.9, "CCSD(T)": -5.7}, {"member": "Nb", "r²SCAN": -5.9, "LDA": -6.4, "PBE0": -5.9, "ωB97M-V": -5.8, "Hartree–Fock": -5.4, "MP2": -6.0, "CCSD(T)": -5.9}, {"member": "Mo", "r²SCAN": -5.9, "LDA": -6.3, "PBE0": -5.9, "ωB97M-V": -5.8, "Hartree–Fock": -5.3, "MP2": -6.0, "CCSD(T)": -5.9}, {"member": "Tc", "r²SCAN": -6.2, "LDA": -6.7, "PBE0": -6.3, "ωB97M-V": -6.1, "Hartree–Fock": -5.6, "MP2": -6.3, "CCSD(T)": -6.1}, {"member": "Ru", "r²SCAN": -6.2, "LDA": -6.7, "PBE0": -6.2, "ωB97M-V": -6.1, "Hartree–Fock": -5.7, "MP2": -6.4, "CCSD(T)": -6.2}, {"member": "Rh", "r²SCAN": -5.6, "LDA": -6.0, "PBE0": -5.5, "ωB97M-V": -5.4, "Hartree–Fock": -5.0, "MP2": -5.7, "CCSD(T)": -5.5}, {"member": "Pd", "r²SCAN": -4.3, "LDA": -4.6, "PBE0": -4.2, "ωB97M-V": -4.0, "Hartree–Fock": -4.0, "MP2": -4.3, "CCSD(T)": -4.2}, {"member": "Ag", "r²SCAN": -2.8, "LDA": -3.2, "PBE0": -2.7, "ωB97M-V": -2.5, "Hartree–Fock": -2.2, "MP2": -2.5, "CCSD(T)": -2.4}, {"member": "Cd", "r²SCAN": -1.7, "LDA": -2.1, "PBE0": -1.5, "ωB97M-V": -1.4, "Hartree–Fock": -1.0, "MP2": -1.4, "CCSD(T)": -1.3}, {"member": "In", "r²SCAN": -1.3, "LDA": -1.8, "PBE0": -1.2, "ωB97M-V": -1.0, "Hartree–Fock": -0.7, "MP2": -1.1, "CCSD(T)": -1.0}, {"member": "Sn", "r²SCAN": -1.3, "LDA": -1.7, "PBE0": -1.2, "ωB97M-V": -1.0, "Hartree–Fock": -0.5, "MP2": -1.2, "CCSD(T)": -1.1}, {"member": "Sb", "r²SCAN": -1.2, "LDA": -1.7, "PBE0": -1.1, "ωB97M-V": -1.0, "Hartree–Fock": -0.4, "MP2": -1.2, "CCSD(T)": -1.0}, {"member": "Te", "r²SCAN": -1.4, "LDA": -1.9, "PBE0": -1.4, "ωB97M-V": -1.2, "Hartree–Fock": -0.7, "MP2": -1.5, "CCSD(T)": -1.3}, {"member": "I", "r²SCAN": -1.6, "LDA": -2.0, "PBE0": -1.5, "ωB97M-V": -1.3, "Hartree–Fock": -0.8, "MP2": -1.6, "CCSD(T)": -1.4}, {"member": "Xe", "r²SCAN": -1.5, "LDA": -1.9, "PBE0": -1.4, "ωB97M-V": -1.2, "Hartree–Fock": -0.6, "MP2": -1.5, "CCSD(T)": -1.3}, {"member": "Cs", "r²SCAN": -2.2, "LDA": -2.6, "PBE0": -2.1, "ωB97M-V": -1.9, "Hartree–Fock": -1.3, "MP2": -1.9, "CCSD(T)": -1.8}, {"member": "Ba", "r²SCAN": -3.3, "LDA": -3.8, "PBE0": -3.2, "ωB97M-V": -3.0, "Hartree–Fock": -2.3, "MP2": -3.0, "CCSD(T)": -2.9}, {"member": "La", "r²SCAN": -4.7, "LDA": -5.2, "PBE0": -4.6, "ωB97M-V": -4.5, "Hartree–Fock": -3.5, "MP2": -4.4, "CCSD(T)": -4.2}, {"member": "Lu", "r²SCAN": -9.9, "LDA": -10.2, "PBE0": -9.8, "ωB97M-V": -9.6, "Hartree–Fock": -9.4, "MP2": -10.1, "CCSD(T)": -9.8}, {"member": "Hf", "r²SCAN": -9.7, "LDA": -10.0, "PBE0": -9.5, "ωB97M-V": -9.4, "Hartree–Fock": -9.2, "MP2": -10.0, "CCSD(T)": -9.6}, {"member": "Ta", "r²SCAN": -9.3, "LDA": -9.7, "PBE0": -9.2, "ωB97M-V": -9.1, "Hartree–Fock": -8.8, "MP2": -9.6, "CCSD(T)": -9.3}, {"member": "W", "r²SCAN": -8.9, "LDA": -9.4, "PBE0": -8.9, "ωB97M-V": -8.8, "Hartree–Fock": -8.4, "MP2": -9.2, "CCSD(T)": -9.0}, {"member": "Re", "r²SCAN": -8.7, "LDA": -9.1, "PBE0": -8.6, "ωB97M-V": -8.4, "Hartree–Fock": -8.0, "MP2": -8.4, "CCSD(T)": -8.3}, {"member": "Os", "r²SCAN": -8.6, "LDA": -9.0, "PBE0": -8.5, "ωB97M-V": -8.4, "Hartree–Fock": -8.0, "MP2": -8.4, "CCSD(T)": -8.3}, {"member": "Ir", "r²SCAN": -8.0, "LDA": -8.4, "PBE0": -7.9, "ωB97M-V": -7.8, "Hartree–Fock": -7.5, "MP2": -7.8, "CCSD(T)": -7.7}, {"member": "Pt", "r²SCAN": -6.8, "LDA": -7.1, "PBE0": -6.7, "ωB97M-V": -6.5, "Hartree–Fock": -6.3, "MP2": -6.6, "CCSD(T)": -6.5}, {"member": "Au", "r²SCAN": -5.2, "LDA": -5.5, "PBE0": -5.1, "ωB97M-V": -4.9, "Hartree–Fock": -4.7, "MP2": -5.0, "CCSD(T)": -4.9}, {"member": "Hg", "r²SCAN": -3.6, "LDA": -4.0, "PBE0": -3.5, "ωB97M-V": -3.3, "Hartree–Fock": -3.1, "MP2": -3.4, "CCSD(T)": -3.3}, {"member": "Tl", "r²SCAN": -3.1, "LDA": -3.6, "PBE0": -3.1, "ωB97M-V": -2.9, "Hartree–Fock": -2.5, "MP2": -3.0, "CCSD(T)": -2.9}, {"member": "Pb", "r²SCAN": -2.8, "LDA": -3.3, "PBE0": -2.8, "ωB97M-V": -2.6, "Hartree–Fock": -2.1, "MP2": -2.8, "CCSD(T)": -2.7}, {"member": "Bi", "r²SCAN": -2.5, "LDA": -3.0, "PBE0": -2.5, "ωB97M-V": -2.3, "Hartree–Fock": -1.7, "MP2": -2.6, "CCSD(T)": -2.4}], "agreement": {"margin": 0.5, "all methods but Hartree–Fock": {"on_each_member's_sign": {"agree": 69, "disagree": 0}, "on_each_pair's_order": {"agree": 2009, "disagree": 0, "too_close_to_tell": 337}}, "all methods": {"on_each_member's_sign": {"agree": 67, "disagree": 0, "too_close_to_tell": 2}, "on_each_pair's_order": {"agree": 1985, "disagree": 0, "too_close_to_tell": 361}}, "LDA against r²SCAN": {"on_each_member's_sign": {"agree": 69, "disagree": 0}, "on_each_pair's_order": {"agree": 2039, "disagree": 0, "too_close_to_tell": 307}, "mean_difference": -0.428, "mean_absolute_difference_as_percent_of_the_mean_size": 8.1, "mean_absolute_difference_in_changes_between_members_as_percent_of_their_mean_size": 3.3}, "PBE0 against r²SCAN": {"on_each_member's_sign": {"agree": 69, "disagree": 0}, "on_each_pair's_order": {"agree": 2054, "disagree": 0, "too_close_to_tell": 292}, "mean_difference": 0.0754, "mean_absolute_difference_as_percent_of_the_mean_size": 1.5, "mean_absolute_difference_in_changes_between_members_as_percent_of_their_mean_size": 2.3}, "ωB97M-V against r²SCAN": {"on_each_member's_sign": {"agree": 69, "disagree": 0}, "on_each_pair's_order": {"agree": 2049, "disagree": 0, "too_close_to_tell": 297}, "mean_difference": 0.238, "mean_absolute_difference_as_percent_of_the_mean_size": 4.5, "mean_absolute_difference_in_changes_between_members_as_percent_of_their_mean_size": 3.1}, "MP2 against r²SCAN": {"on_each_member's_sign": {"agree": 69, "disagree": 0}, "on_each_pair's_order": {"agree": 2033, "disagree": 0, "too_close_to_tell": 313}, "mean_difference": 0.0261, "mean_absolute_difference_as_percent_of_the_mean_size": 2.3, "mean_absolute_difference_in_changes_between_members_as_percent_of_their_mean_size": 6.2}, "CCSD(T) against r²SCAN": {"on_each_member's_sign": {"agree": 69, "disagree": 0}, "on_each_pair's_order": {"agree": 2035, "disagree": 0, "too_close_to_tell": 311}, "mean_difference": 0.164, "mean_absolute_difference_as_percent_of_the_mean_size": 3.2, "mean_absolute_difference_in_changes_between_members_as_percent_of_their_mean_size": 4.7}, "Hartree–Fock against r²SCAN": {"on_each_member's_sign": {"agree": 67, "disagree": 0, "too_close_to_tell": 2}, "on_each_pair's_order": {"agree": 2022, "disagree": 0, "too_close_to_tell": 324}, "mean_difference": 0.633, "mean_absolute_difference_as_percent_of_the_mean_size": 11.9, "mean_absolute_difference_in_changes_between_members_as_percent_of_their_mean_size": 8.9}}}, {"quantity": "the closest approach at 1000 eV, in Å", "methods_and_checks": [{"for": ["H", "He", "Li", "Be", "B", "C", "N", "O", "Ne", "Na", "Mg", "Al", "Si", "P", "S", "Cl", "Ar", "K", "Ca", "Sc", "Ti", "V", "Cr", "Mn", "Fe", "Co", "Ni", "Cu", "Zn", "Ga", "Ge", "As", "Se", "Br", "Kr", "Rb", "Sr", "Y", "Zr", "Nb", "Mo", "Ru", "Rh", "Pd", "Ag", "Cd", "In", "Sn", "Sb", "Te", "I", "Xe", "Cs", "Ba", "La", "Lu", "Hf", "Ta", "W", "Re", "Os", "Ir", "Pt", "Au", "Hg", "Tl", "Pb", "Bi"], "about": "All-electron calculations in PySCF, spin-unrestricted, with scalar relativity (spin-free X2C), Gaussian nuclei, density fitting and no spin–orbit coupling. The basis is Dyall's uncontracted all-electron triple-zeta one, to which we added even-tempered diffuse functions, and d and f functions in its gaps. It has no counterpoise correction. Of the functionals, r²SCAN is the main one, and only ωB97M-V has a term for dispersion. At each distance r²SCAN searched the spins and the numbers of filled σ, π, δ and φ orbitals, in the like double-zeta basis, with real orbitals and the symmetry C2v. It moved one electron at a time, tried the neighbouring distances' configurations and orbitals, and tried opposite spins on the two atoms. The other methods ranked up to twelve of its configurations within 2 eV of its lowest, in that basis. Its own lowest few and each of theirs were then run in the triple-zeta basis, where each method gives its lowest. They all start from r²SCAN's orbitals, so they can miss a state that it puts higher or lacks, as where Hartree–Fock would part the two spins further, or slide into another of the same symmetry. No solution's stability was tested, so one may be a saddle point, and too high. For each free atom, up to eight within 2 eV were run in every method. A d-block atom was also run from every high-spin filling of its s and d orbitals, and of their hybrids. Under about 100 eV, Hartree–Fock then made a like search of its own for the pair, and gives the lower of its two results. MP2 and CCSD(T) weren't run on that search's states. The turning point of a head-on collision with that energy in the centre-of-mass frame, by interpolating each method's energies. MP2 and CCSD(T) freeze the inner shells of heavy pairs. Hartree–Fock has no correlation, so it's also tallied apart. Pairs of noble gases missed our check against 26 curves of 14 pairs, which were fitted to the scattering of fast beams between 1954 and 1974, and mostly come from one review (Leonas, Sov. Phys. Usp. 15, 266 (1973)). At the middles of those curves, from 0.4 to 78 eV, r²SCAN's closest approach is off by a mean 5.4% (the mark was 5%, the signed mean is +3.7% and the worst 13%), CCSD(T)'s by 5.4% and the ZBL formula's by 9.7%. In its changes between pairs, of a mean 0.61 Å, r²SCAN is off by 21% (the mark was a third), with the right sign in 219 of the 222 over 0.1 Å. Other pairs are unchecked."}, {"for": ["Tc"], "about": "All-electron calculations in PySCF, spin-unrestricted, with scalar relativity (spin-free X2C), Gaussian nuclei, density fitting and no spin–orbit coupling. The basis is Dyall's uncontracted all-electron triple-zeta one, to which we added even-tempered diffuse functions, and d and f functions in its gaps. It has no counterpoise correction. Of the functionals, r²SCAN is the main one, and only ωB97M-V has a term for dispersion. At each distance r²SCAN searched the spins and the numbers of filled σ, π, δ and φ orbitals, in the like double-zeta basis, with real orbitals and the symmetry C2v. It moved one electron at a time, tried the neighbouring distances' configurations and orbitals, and tried opposite spins on the two atoms. The other methods ranked up to twelve of its configurations within 2 eV of its lowest, in that basis. Its own lowest few and each of theirs were then run in the triple-zeta basis, where each method gives its lowest. They all start from r²SCAN's orbitals, so they can miss a state that it puts higher or lacks, as where Hartree–Fock would part the two spins further, or slide into another of the same symmetry. No solution's stability was tested, so one may be a saddle point, and too high. For each free atom, up to eight within 2 eV were run in every method. A d-block atom was also run from every high-spin filling of its s and d orbitals, and of their hybrids. Under about 100 eV, Hartree–Fock then made a like search of its own for the pair, and gives the lower of its two results. MP2 and CCSD(T) weren't run on that search's states. Since r²SCAN doesn't keep Tc's d⁵s², every method, with MP2 and CCSD(T), was also run under about 15 eV from the free atoms' Hartree–Fock orbitals, with Tc in that state and any spins opposed, and gives its lowest result. The turning point of a head-on collision with that energy in the centre-of-mass frame, by interpolating each method's energies. MP2 and CCSD(T) freeze the inner shells of heavy pairs. Hartree–Fock has no correlation, so it's also tallied apart. Pairs of noble gases missed our check against 26 curves of 14 pairs, which were fitted to the scattering of fast beams between 1954 and 1974, and mostly come from one review (Leonas, Sov. Phys. Usp. 15, 266 (1973)). At the middles of those curves, from 0.4 to 78 eV, r²SCAN's closest approach is off by a mean 5.4% (the mark was 5%, the signed mean is +3.7% and the worst 13%), CCSD(T)'s by 5.4% and the ZBL formula's by 9.7%. In its changes between pairs, of a mean 0.61 Å, r²SCAN is off by 21% (the mark was a third), with the right sign in 219 of the 222 over 0.1 Å. Other pairs are unchecked."}], "members": [{"member": "H", "r²SCAN": 0.192, "LDA": 0.192, "PBE0": 0.192, "ωB97M-V": 0.192, "Hartree–Fock": 0.192, "MP2": 0.192, "CCSD(T)": 0.192}, {"member": "He", "r²SCAN": 0.272, "LDA": 0.272, "PBE0": 0.272, "ωB97M-V": 0.273, "Hartree–Fock": 0.273, "MP2": 0.272, "CCSD(T)": 0.272}, {"member": "Li", "r²SCAN": 0.323, "LDA": 0.323, "PBE0": 0.323, "ωB97M-V": 0.323, "Hartree–Fock": 0.323, "MP2": 0.323, "CCSD(T)": 0.323}, {"member": "Be", "r²SCAN": 0.358, "LDA": 0.357, "PBE0": 0.358, "ωB97M-V": 0.358, "Hartree–Fock": 0.358, "MP2": 0.358, "CCSD(T)": 0.358}, {"member": "B", "r²SCAN": 0.385, "LDA": 0.384, "PBE0": 0.385, "ωB97M-V": 0.385, "Hartree–Fock": 0.385, "MP2": 0.385, "CCSD(T)": 0.385}, {"member": "C", "r²SCAN": 0.409, "LDA": 0.408, "PBE0": 0.409, "ωB97M-V": 0.409, "Hartree–Fock": 0.409, "MP2": 0.409, "CCSD(T)": 0.409}, {"member": "N", "r²SCAN": 0.431, "LDA": 0.43, "PBE0": 0.431, "ωB97M-V": 0.431, "Hartree–Fock": 0.431, "MP2": 0.431, "CCSD(T)": 0.431}, {"member": "O", "r²SCAN": 0.451, "LDA": 0.45, "PBE0": 0.451, "ωB97M-V": 0.451, "Hartree–Fock": 0.451, "MP2": 0.451, "CCSD(T)": 0.451}, {"member": "Ne", "r²SCAN": 0.485, "LDA": 0.484, "PBE0": 0.484, "ωB97M-V": 0.485, "Hartree–Fock": 0.485, "MP2": 0.485, "CCSD(T)": 0.485}, {"member": "Na", "r²SCAN": 0.498, "LDA": 0.497, "PBE0": 0.498, "ωB97M-V": 0.498, "Hartree–Fock": 0.498, "MP2": 0.498, "CCSD(T)": 0.498}, {"member": "Mg", "r²SCAN": 0.51, "LDA": 0.509, "PBE0": 0.51, "ωB97M-V": 0.51, "Hartree–Fock": 0.511, "MP2": 0.51, "CCSD(T)": 0.51}, {"member": "Al", "r²SCAN": 0.521, "LDA": 0.52, "PBE0": 0.521, "ωB97M-V": 0.521, "Hartree–Fock": 0.521, "MP2": 0.521, "CCSD(T)": 0.521}, {"member": "Si", "r²SCAN": 0.531, "LDA": 0.53, "PBE0": 0.531, "ωB97M-V": 0.531, "Hartree–Fock": 0.532, "MP2": 0.531, "CCSD(T)": 0.531}, {"member": "P", "r²SCAN": 0.541, "LDA": 0.54, "PBE0": 0.541, "ωB97M-V": 0.541, "Hartree–Fock": 0.542, "MP2": 0.541, "CCSD(T)": 0.541}, {"member": "S", "r²SCAN": 0.551, "LDA": 0.55, "PBE0": 0.551, "ωB97M-V": 0.551, "Hartree–Fock": 0.552, "MP2": 0.551, "CCSD(T)": 0.551}, {"member": "Cl", "r²SCAN": 0.561, "LDA": 0.56, "PBE0": 0.561, "ωB97M-V": 0.561, "Hartree–Fock": 0.562, "MP2": 0.562, "CCSD(T)": 0.562}, {"member": "Ar", "r²SCAN": 0.572, "LDA": 0.57, "PBE0": 0.571, "ωB97M-V": 0.572, "Hartree–Fock": 0.573, "MP2": 0.572, "CCSD(T)": 0.572}, {"member": "K", "r²SCAN": 0.58, "LDA": 0.578, "PBE0": 0.58, "ωB97M-V": 0.58, "Hartree–Fock": 0.581, "MP2": 0.58, "CCSD(T)": 0.58}, {"member": "Ca", "r²SCAN": 0.586, "LDA": 0.585, "PBE0": 0.586, "ωB97M-V": 0.587, "Hartree–Fock": 0.588, "MP2": 0.587, "CCSD(T)": 0.587}, {"member": "Sc", "r²SCAN": 0.591, "LDA": 0.59, "PBE0": 0.591, "ωB97M-V": 0.592, "Hartree–Fock": 0.592, "MP2": 0.592, "CCSD(T)": 0.592}, {"member": "Ti", "r²SCAN": 0.595, "LDA": 0.594, "PBE0": 0.595, "ωB97M-V": 0.595, "Hartree–Fock": 0.596, "MP2": 0.595, "CCSD(T)": 0.596}, {"member": "V", "r²SCAN": 0.598, "LDA": 0.596, "PBE0": 0.598, "ωB97M-V": 0.598, "Hartree–Fock": 0.599, "MP2": 0.598, "CCSD(T)": 0.598}, {"member": "Cr", "r²SCAN": 0.6, "LDA": 0.599, "PBE0": 0.6, "ωB97M-V": 0.6, "Hartree–Fock": 0.601, "MP2": 0.6, "CCSD(T)": 0.6}, {"member": "Mn", "r²SCAN": 0.602, "LDA": 0.6, "PBE0": 0.602, "ωB97M-V": 0.602, "Hartree–Fock": 0.603, "MP2": 0.602, "CCSD(T)": 0.602}, {"member": "Fe", "r²SCAN": 0.603, "LDA": 0.602, "PBE0": 0.603, "ωB97M-V": 0.603, "Hartree–Fock": 0.603, "MP2": 0.603, "CCSD(T)": 0.603}, {"member": "Co", "r²SCAN": 0.605, "LDA": 0.604, "PBE0": 0.604, "ωB97M-V": 0.605, "Hartree–Fock": 0.605, "MP2": 0.605, "CCSD(T)": 0.605}, {"member": "Ni", "r²SCAN": 0.607, "LDA": 0.606, "PBE0": 0.607, "ωB97M-V": 0.607, "Hartree–Fock": 0.607, "MP2": 0.607, "CCSD(T)": 0.607}, {"member": "Cu", "r²SCAN": 0.61, "LDA": 0.61, "PBE0": 0.61, "ωB97M-V": 0.611, "Hartree–Fock": 0.61}, {"member": "Zn", "r²SCAN": 0.615, "LDA": 0.614, "PBE0": 0.615, "ωB97M-V": 0.615, "Hartree–Fock": 0.615, "MP2": 0.615, "CCSD(T)": 0.615}, {"member": "Ga", "r²SCAN": 0.621, "LDA": 0.62, "PBE0": 0.621, "ωB97M-V": 0.621, "Hartree–Fock": 0.621}, {"member": "Ge", "r²SCAN": 0.627, "LDA": 0.626, "PBE0": 0.627, "ωB97M-V": 0.627, "Hartree–Fock": 0.627}, {"member": "As", "r²SCAN": 0.633, "LDA": 0.632, "PBE0": 0.633, "ωB97M-V": 0.634, "Hartree–Fock": 0.634, "MP2": 0.633, "CCSD(T)": 0.633}, {"member": "Se", "r²SCAN": 0.64, "LDA": 0.639, "PBE0": 0.64, "ωB97M-V": 0.641, "Hartree–Fock": 0.641, "MP2": 0.64, "CCSD(T)": 0.64}, {"member": "Br", "r²SCAN": 0.649, "LDA": 0.648, "PBE0": 0.649, "ωB97M-V": 0.649, "Hartree–Fock": 0.65, "MP2": 0.649, "CCSD(T)": 0.649}, {"member": "Kr", "r²SCAN": 0.658, "LDA": 0.656, "PBE0": 0.658, "ωB97M-V": 0.658, "Hartree–Fock": 0.659, "MP2": 0.658, "CCSD(T)": 0.658}, {"member": "Rb", "r²SCAN": 0.665, "LDA": 0.664, "PBE0": 0.665, "ωB97M-V": 0.665, "Hartree–Fock": 0.666, "MP2": 0.665, "CCSD(T)": 0.665}, {"member": "Sr", "r²SCAN": 0.671, "LDA": 0.67, "PBE0": 0.671, "ωB97M-V": 0.671, "Hartree–Fock": 0.672, "MP2": 0.672, "CCSD(T)": 0.672}, {"member": "Y", "r²SCAN": 0.676, "LDA": 0.675, "PBE0": 0.676, "ωB97M-V": 0.676, "Hartree–Fock": 0.677, "MP2": 0.676, "CCSD(T)": 0.676}, {"member": "Zr", "r²SCAN": 0.68, "LDA": 0.679, "PBE0": 0.68, "ωB97M-V": 0.68, "Hartree–Fock": 0.681, "MP2": 0.681, "CCSD(T)": 0.681}, {"member": "Nb", "r²SCAN": 0.684, "LDA": 0.683, "PBE0": 0.684, "ωB97M-V": 0.684, "Hartree–Fock": 0.685, "MP2": 0.685, "CCSD(T)": 0.685}, {"member": "Mo", "r²SCAN": 0.688, "LDA": 0.686, "PBE0": 0.688, "ωB97M-V": 0.688, "Hartree–Fock": 0.689, "MP2": 0.688, "CCSD(T)": 0.688}, {"member": "Tc", "r²SCAN": 0.691, "LDA": 0.689, "PBE0": 0.69, "ωB97M-V": 0.691, "Hartree–Fock": 0.692, "MP2": 0.691, "CCSD(T)": 0.691}, {"member": "Ru", "r²SCAN": 0.693, "LDA": 0.692, "PBE0": 0.693, "ωB97M-V": 0.693, "Hartree–Fock": 0.694, "MP2": 0.693, "CCSD(T)": 0.694}, {"member": "Rh", "r²SCAN": 0.695, "LDA": 0.694, "PBE0": 0.695, "ωB97M-V": 0.696, "Hartree–Fock": 0.696, "MP2": 0.696, "CCSD(T)": 0.696}, {"member": "Pd", "r²SCAN": 0.698, "LDA": 0.697, "PBE0": 0.698, "ωB97M-V": 0.699, "Hartree–Fock": 0.699, "MP2": 0.699, "CCSD(T)": 0.699}, {"member": "Ag", "r²SCAN": 0.701, "LDA": 0.7, "PBE0": 0.701, "ωB97M-V": 0.702, "Hartree–Fock": 0.702}, {"member": "Cd", "r²SCAN": 0.705, "LDA": 0.703, "PBE0": 0.705, "ωB97M-V": 0.705, "Hartree–Fock": 0.706}, {"member": "In", "r²SCAN": 0.708, "LDA": 0.707, "PBE0": 0.708, "ωB97M-V": 0.709, "Hartree–Fock": 0.71}, {"member": "Sn", "r²SCAN": 0.712, "LDA": 0.71, "PBE0": 0.712, "ωB97M-V": 0.712, "Hartree–Fock": 0.714, "MP2": 0.712, "CCSD(T)": 0.712}, {"member": "Sb", "r²SCAN": 0.715, "LDA": 0.714, "PBE0": 0.715, "ωB97M-V": 0.716, "Hartree–Fock": 0.717}, {"member": "Te", "r²SCAN": 0.718, "LDA": 0.716, "PBE0": 0.718, "ωB97M-V": 0.719, "Hartree–Fock": 0.721}, {"member": "I", "r²SCAN": 0.721, "LDA": 0.719, "PBE0": 0.721, "ωB97M-V": 0.722, "Hartree–Fock": 0.724}, {"member": "Xe", "r²SCAN": 0.724, "LDA": 0.722, "PBE0": 0.724, "ωB97M-V": 0.725, "Hartree–Fock": 0.727, "MP2": 0.724, "CCSD(T)": 0.725}, {"member": "Cs", "r²SCAN": 0.725, "LDA": 0.723, "PBE0": 0.725, "ωB97M-V": 0.725, "Hartree–Fock": 0.728, "MP2": 0.726, "CCSD(T)": 0.727}, {"member": "Ba", "r²SCAN": 0.724, "LDA": 0.722, "PBE0": 0.724, "ωB97M-V": 0.725, "Hartree–Fock": 0.727, "MP2": 0.725, "CCSD(T)": 0.726}, {"member": "La", "r²SCAN": 0.722, "LDA": 0.72, "PBE0": 0.722, "ωB97M-V": 0.722, "Hartree–Fock": 0.725, "MP2": 0.723, "CCSD(T)": 0.724}, {"member": "Lu", "r²SCAN": 0.713, "LDA": 0.712, "PBE0": 0.713, "ωB97M-V": 0.714, "Hartree–Fock": 0.714}, {"member": "Hf", "r²SCAN": 0.717, "LDA": 0.716, "PBE0": 0.717, "ωB97M-V": 0.717, "Hartree–Fock": 0.717, "MP2": 0.716, "CCSD(T)": 0.717}, {"member": "Ta", "r²SCAN": 0.721, "LDA": 0.72, "PBE0": 0.721, "ωB97M-V": 0.721, "Hartree–Fock": 0.721, "MP2": 0.72, "CCSD(T)": 0.721}, {"member": "W", "r²SCAN": 0.725, "LDA": 0.724, "PBE0": 0.725, "ωB97M-V": 0.725, "Hartree–Fock": 0.726, "MP2": 0.724, "CCSD(T)": 0.725}, {"member": "Re", "r²SCAN": 0.729, "LDA": 0.728, "PBE0": 0.729, "ωB97M-V": 0.729, "Hartree–Fock": 0.73}, {"member": "Os", "r²SCAN": 0.732, "LDA": 0.731, "PBE0": 0.732, "ωB97M-V": 0.733, "Hartree–Fock": 0.733}, {"member": "Ir", "r²SCAN": 0.736, "LDA": 0.735, "PBE0": 0.736, "ωB97M-V": 0.736, "Hartree–Fock": 0.737}, {"member": "Pt", "r²SCAN": 0.74, "LDA": 0.739, "PBE0": 0.74, "ωB97M-V": 0.74, "Hartree–Fock": 0.741}, {"member": "Au", "r²SCAN": 0.745, "LDA": 0.743, "PBE0": 0.744, "ωB97M-V": 0.745, "Hartree–Fock": 0.745}, {"member": "Hg", "r²SCAN": 0.75, "LDA": 0.748, "PBE0": 0.749, "ωB97M-V": 0.75, "Hartree–Fock": 0.75}, {"member": "Tl", "r²SCAN": 0.754, "LDA": 0.753, "PBE0": 0.754, "ωB97M-V": 0.754, "Hartree–Fock": 0.755}, {"member": "Pb", "r²SCAN": 0.759, "LDA": 0.757, "PBE0": 0.759, "ωB97M-V": 0.759, "Hartree–Fock": 0.76, "MP2": 0.759, "CCSD(T)": 0.759}, {"member": "Bi", "r²SCAN": 0.763, "LDA": 0.761, "PBE0": 0.763, "ωB97M-V": 0.763, "Hartree–Fock": 0.765}], "agreement": {"margin": 0.005, "all methods but Hartree–Fock": {"on_each_member's_sign": {"agree": 69, "disagree": 0}, "on_each_pair's_order": {"agree": 2261, "disagree": 0, "too_close_to_tell": 85}}, "all methods": {"on_each_member's_sign": {"agree": 69, "disagree": 0}, "on_each_pair's_order": {"agree": 2258, "disagree": 0, "too_close_to_tell": 88}}, "LDA against r²SCAN": {"on_each_member's_sign": {"agree": 69, "disagree": 0}, "on_each_pair's_order": {"agree": 2262, "disagree": 0, "too_close_to_tell": 84}, "mean_difference": -0.00122, "mean_absolute_difference_as_percent_of_the_mean_size": 0.2, "mean_absolute_difference_in_changes_between_members_as_percent_of_their_mean_size": 0.4}, "PBE0 against r²SCAN": {"on_each_member's_sign": {"agree": 69, "disagree": 0}, "on_each_pair's_order": {"agree": 2263, "disagree": 0, "too_close_to_tell": 83}, "mean_difference": -8.7e-05, "mean_absolute_difference_as_percent_of_the_mean_size": 0.0, "mean_absolute_difference_in_changes_between_members_as_percent_of_their_mean_size": 0.1}, "ωB97M-V against r²SCAN": {"on_each_member's_sign": {"agree": 69, "disagree": 0}, "on_each_pair's_order": {"agree": 2262, "disagree": 0, "too_close_to_tell": 84}, "mean_difference": 0.000246, "mean_absolute_difference_as_percent_of_the_mean_size": 0.0, "mean_absolute_difference_in_changes_between_members_as_percent_of_their_mean_size": 0.3}, "MP2 against r²SCAN": {"on_each_member's_sign": {"agree": 51, "disagree": 0}, "on_each_pair's_order": {"agree": 1230, "disagree": 0, "too_close_to_tell": 45}, "mean_difference": 0.000157, "mean_absolute_difference_as_percent_of_the_mean_size": 0.0, "mean_absolute_difference_in_changes_between_members_as_percent_of_their_mean_size": 0.3}, "CCSD(T) against r²SCAN": {"on_each_member's_sign": {"agree": 51, "disagree": 0}, "on_each_pair's_order": {"agree": 1230, "disagree": 0, "too_close_to_tell": 45}, "mean_difference": 0.000333, "mean_absolute_difference_as_percent_of_the_mean_size": 0.1, "mean_absolute_difference_in_changes_between_members_as_percent_of_their_mean_size": 0.4}, "Hartree–Fock against r²SCAN": {"on_each_member's_sign": {"agree": 69, "disagree": 0}, "on_each_pair's_order": {"agree": 2259, "disagree": 0, "too_close_to_tell": 87}, "mean_difference": 0.000942, "mean_absolute_difference_as_percent_of_the_mean_size": 0.2, "mean_absolute_difference_in_changes_between_members_as_percent_of_their_mean_size": 0.7}}}]}